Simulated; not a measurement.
{"formula": "SrGa2UBr8", "space_group": "P2/m", "property": "refractive index and optical absorption", "method": {"name": "r²SCAN+U by independent particles, moved to HSE06's gap, without excitons, local fields, phonons or spin–orbit coupling", "program": "dft", "known_error": "We have no test on magnets, and in our tests on 54 other crystals with direct gaps over 1.2 eV, it missed the refractive index measured below the gap by 3% on average."}, "notes": ["In a magnet one shift for all transitions is crude, and those within an ion's own shell, which colour many such crystals, are missing. Its magnetic order, with its orbitals, has less symmetry than the given structure, and so adds to any difference between polarisations. Domains, or warmth, would average that part out. With uranium, spin–orbit coupling could lower the edge by anything from almost nothing to about 1.2 eV, and no value from this spectrum is corrected for that. If p, d or f levels of uranium form a band edge, spin–orbit coupling mixes them, which can brighten a weak or forbidden transition, though not one that parity forbids, and can shrink the spread between polarisations. r²SCAN+U misplaces the f levels of uranium, so the transitions from or to them are unreliable.", "Spin–orbit coupling, which is left out, splits a partly filled f shell, and may change the gap and this spectrum markedly.", "The onsets share the error of HSE06's gap. We have no test on such magnets, and in our tests on four magnetic dioxides of actinides HSE06 missed the measured gap by 0.3 eV on average.", "Coordinates of k are in the reciprocal axes of the conventional cell.", "The remaining notes are on the crystal's structure and ground state.", "The ground state's moments on uranium are the spins alone, without the orbital moments that spin–orbit coupling brings. The real moments on uranium, and their order, may be quite different, or they may vanish.", "In our tests on UO₂, CeO₂ and CeF₃, the gap in r²SCAN+U was about 1 to 3 eV too narrow (against the measured gaps in Chen and Kaltsoyannis, J. Phys. Chem. C 126, 11426, 2022; Lukens et al., Chemical Science, 2023; and Itoh et al., Journal of Luminescence, 2009).", "r²SCAN+U can choose the wrong magnetic order, or give one to a crystal that really has none."], "caution": "The crystal's structure or ground state is in some doubt; see the notes after the results.", "values": {"refractive_index_at_long_wavelengths": 1.93, "electronic_permittivity": 3.71, "refractive_index_at_589_nm": 2.07, "refractive_index_at_589_nm_by_polarisation": {"at 43° from a": 1.97, "at 8° from b": 2.03, "at 45° from c": 2.2}, "birefringence_at_long_wavelengths": 0.109, "birefringence_at_589_nm": 0.223, "abbe_number": null, "onset_of_direct_absorption_at_1_per_μm_eV": 2.24, "onset_above_band_gap_eV": 0.12, "onset_of_direct_absorption_at_10_per_μm_eV": 4.44, "direct_absorption_at_589_nm_per_μm": 0, "efficiency_of_an_ideal_solar_cell_0.5_μm_thick_by_direct_absorption_percent": 16.7}, "structure": {"cell": {"a": 6.974, "b": 8.958, "c": 7.178, "beta": 92.16}, "sites": [["Sr", "1a", 0, 0, 0], ["Ga", "2l", 0.5, 0.2334, 0.5], ["U", "1b", 0, 0.5, 0], ["Br", "2m", 0.2626, 0, 0.3482], ["Br", "2n", 0.2148, 0.5, 0.3244], ["Br", "4o", 0.2331, 0.2677, 0.86]], "relaxed_in": "r²SCAN+U (U = 1 eV on uranium)", "starting_structure": "a calculated one from the Alexandria database"}, "ground_state": {"method": "r²SCAN+U", "program": "dft", "energy_above_hull_meV_per_atom": 118, "magnetic_order": "ferromagnetic", "kind_of_order_is_decided_in_this_method": false}, "notes_on_the_results": {"notes": ["Every transition is moved up by 0.89 eV, which makes the least direct gap 2.14 eV, as in HSE06. The band gap in HSE06 is 2.11 eV, and without a phonon or the flip of a spin nothing is absorbed between the two.", "The transition across r²SCAN+U's least direct gap, at the zone-boundary point k = (0.5, 0, 0), is weak: its Kane energy 2|p|²/m is 0.02 eV, as a mean over polarisations. The first transition at that point whose mean Kane energy is 1 eV or more lies 2.29 eV higher.", "Some polarisation reaches 1 per μm at 2.18 eV, and at 2.42 eV all of them do, a spread of 0.24 eV. The first polarisation lies at 52° from c and the last at 31° from c, 77° apart.", "Up to 9 eV, the mean ε₂, smoothed by 0.1 eV, has peaks of 0.58 at 2.6 eV, 0.83 at 3.7 eV and 5.7 at 6.7 eV.", "The mean index rises by 0.0277 from 656 to 486 nm, for an Abbe number of 38.7, which doesn't count, since the crystal absorbs at or near those wavelengths.", "Sunlight (AM1.5G) offers 12.2 mA/cm² above the band gap of 2.11 eV, of which a film 500 nm thick on a mirror, with no reflection at its front, absorbs 10.0. With only the radiative loss of a perfect absorber with that gap, a film's efficiency would be 16.7%.", "The remaining notes are on the crystal's structure and ground state.", "The magnetic order is undecided, since the lowest states are too close to rank with confidence.", "An order of the f orbitals strains the crystal by up to 0.5% and shifts atoms by up to 0.04 Å, which is averaged out in the structure that is given."]}, "run_times": {"this_property": ["HSE06 single point with band energies, 2 runs (12 atoms, 20 k-points, bands at 9 k-points, spin-polarised): 11 to 26 min each on 16 vCPUs (AMD EPYC).", "PBEsol+U single point, 2 runs (12 atoms, 8 k-points, spin-polarised): 27 s to 4.7 min each on 4 vCPUs (Intel Xeon).", "PBEsol+U search for the lowest filling of the orbitals (12 atoms, 8 k-points, spin-polarised, light settings): 4.2 min on 4 vCPUs (Intel Xeon).", "r²SCAN+U single point with independent-particle optics, 2 runs (12 atoms, 96 k-points, spin-polarised): 2.5 min (1 k-point for the optics, 38 empty bands) and 21 min (93 empty bands, k·p interpolation between the k-points) on 16 vCPUs (Intel Xeon).", "Together these used 17 vCPU-hours."]}}